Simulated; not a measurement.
{"formula": "Cs2KMnF6", "space_group": "Fm-3m", "property": "relaxed structure and ground state", "method": {"name": "vdW-DF2", "program": "VASP 6.6.1", "in_general": "The crystal is relaxed with density functional theory in VASP, a plane-wave PAW code, using vdW-DF2, a nonlocal van der Waals functional, with spin. DFT starts from a learned potential's guess (PET-MAD or PET-OMat) where that lies near the starting structure, and from the starting structure too where the guess goes far. A few collinear magnetic orders are tried wherever a moment survives, and the relaxation keeps the starting symmetry unless such an order lowers it. All this is at 0 K, for perfectly ordered crystals, without zero-point energy, spin–orbit coupling or a Hubbard U. VASP gives the energies, forces and stresses, and our own optimiser moves the atoms and the cell, with the stress corrected for the finite cutoff.", "caveats": ["This functional's exchange is a GGA's, which makes a magnetic insulator's gap far too narrow, or closes it. In our test rev-vdW-DF2 gave NiCl₂ 1.0 eV, where HSE06 gave 4.2."]}, "notes": ["This functional's exchange is a GGA's, which makes a magnetic insulator's gap far too narrow, or closes it. In our test rev-vdW-DF2 gave NiCl₂ 1.0 eV, where HSE06 gave 4.2."], "caution": "Some of these results are doubtful; see the notes after them.", "structure": {"cell": {"a": 9.208}, "sites": [["Cs", "8c", 0.25, 0.25, 0.25], ["K", "4a", 0, 0, 0], ["Mn", "4b", 0.5, 0.5, 0.5], ["F", "24e", 0.2837, 0, 0]], "relaxed_in": "vdW-DF2", "starting_structure": "a calculated one from the Materials Project", "before_relaxation": {"space_group": "Fm-3m", "cell": {"a": 9.218}, "sites": [["Cs", "8c", 0.25, 0.25, 0.25], ["K", "4a", 0, 0, 0], ["Mn", "4b", 0.5, 0.5, 0.5], ["F", "24e", 0.2842, 0, 0]]}}, "values": {"volume_Å3_per_atom": 19.52, "density_g_per_cm3": 4.03, "formation_energy_eV_per_atom": -3.026, "band_gap_eV": 0.45, "least_direct_gap_eV": 0.52, "magnetic_order": "ferromagnetic", "net_spin_moment_μB_per_formula_unit": 4.0, "largest_atomic_spin_moment_μB": 3.19}, "notes_on_the_results": {"notes": ["Relaxed Cs₂KMnF₆: space group Fm-3m, 10 atoms in the primitive cell, 19.52 Å³ per atom, 4.03 g/cm³", "Neighbours: Cs has 12 F at 3.27 Å [CsF₁₂ cuboctahedron]. K has 6 F at 2.61 Å [KF₆ octahedron]. Mn has 6 F at 1.99 Å [MnF₆ octahedron]. F has 1 Mn at 1.99 Å, 1 K at 2.61 Å and 4 Cs at 3.27 Å. The shortest Cs–K distance is 3.99 Å and Cs–Mn 3.99 Å.", "Formation energy: −3.026 eV per atom, from bcc Cs (space group Im-3m), bcc K (space group Im-3m), antiferromagnetic γ-Mn (space group I4/mmm, not its usual form) and F₂ molecules.", "Magnetism: undecided, since the lowest states are too close to rank with confidence. One has opposed spins and no net moment, and the results here are for another, which is ferromagnetic, with a net moment of 4.00 μB per formula unit (μ₀M = 0.239 T). The moments within atomic spheres, whose radii are about 0.4 of each atom's shortest bond and so grow with it, are Mn 3.19; F 0.05 and 0.02 μB.", "No state is clearly lower than this one, of those found from ten collinear starts. On one structure close to the final one, rougher runs with fewer k-points give the states these energies in meV per Mn, by the share of Mn–Mn pairs that are opposed: all at 6.47 Å, −8.6; half at 6.47 Å, −0.4; parallel, 0. With each relaxed and with the full k-points, the best other state lies 0.5 meV per Mn lower. That is within these runs' error, and here parallel spins are shown.", "The starting symmetry leaves electrons in a partly filled degenerate level, so strains that split it were tried too, and led to this state.", "Parallel spins gain 134 meV per Mn on leaving the crystal's symmetry, under which the electrons share a degenerate level's orbitals equally. That comes from filling some of those orbitals rather than others, together with the distortion, and mostly from the filling if the atoms hardly move.", "That distortion strains the crystal by up to 2.4% and shifts atoms by up to 0.07 Å, which is averaged out in the structure above. Before that averaging, Mn has 6 F (2 at 1.88 and 4 at 2.05 Å).", "Band gap (vdW-DF2): 0.45 eV, indirect, from L to X. Both edges belong to the majority spin. The least direct gap within one spin is 0.52 eV, at X."]}, "run_times": {"this_calculation": ["The learned potential PET-OMat, first guess at the structure, which DFT may not use (10 atoms): 10 s on 4 vCPUs (Intel Xeon).", "VASP, vdW-DF2 single point, 10 runs (10 atoms, spin-polarised): from 34 s (3×3×3 k-mesh, light settings) to 2.0 min (6×6×6 k-mesh) on 16 vCPUs, summing to 12 min.", "VASP, vdW-DF2 single point, 5 runs (20 atoms, spin-polarised): from 1.9 min to 3.2 min (both of those: 32 k-points, light settings) on 32 vCPUs, summing to 12 min.", "The learned potential PET-OMat, finite-difference Hessian to precondition DFT's relaxation, 2 runs (10 atoms): 10 to 11 s each on 4 vCPUs (AMD EPYC).", "VASP, vdW-DF2 relaxation, 2 runs (10 atoms, 5×5×5 k-mesh, spin-polarised): 4.2 min (4 steps) and 11 min (6 steps) on 16 vCPUs (AMD EPYC).", "VASP, vdW-DF2 single point with band energies (10 atoms, 5×5×5 k-mesh, bands at 92 k-points, spin-polarised): 4.2 min on 16 vCPUs (AMD EPYC).", "Together these used 15 vCPU-hours."]}}